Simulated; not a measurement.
{"formula": "Sc3CuAl3Ge2", "space_group": "P-62m", "property": "relaxed structure and formation energy", "method": {"name": "r²SCAN", "program": "dft", "known_error": "On alloys and other crystals with few anions or none in our tests, it missed measured formation enthalpies by 0.05 eV per atom and volumes by 1.5% on average. Its competing phases and elements may have used one too. Put on one zero, their energies agreed within 0.13 meV per atom in nine of ten, but about one magnetic run in fifty ended in another state."}, "notes": ["A learned potential took the relaxation's first steps, and DFT finished it. No distortion of lower symmetry was looked for, except any that an order of spins or orbitals brings, so the crystal may be unstable against one.", "The hull is built from a list of measured and predicted phases of these elements, in the same method. Most of those were relaxed by a learned potential and then loosely by DFT, which in a few left the potential's cell as it was.", "In our tests the cohesive energies of 22 transition metals missed by 0.4 eV per atom on average, and a compound carries its elements' errors in proportion.", "The states at the Fermi level are averaged over about 0.1 eV.", "Our list of phases has no other structure of this formula, so none was compared."], "values": {"formation_energy_eV_per_atom": -0.684, "energy_above_hull_meV_per_atom": 0, "cohesive_energy_eV_per_atom": 4.52, "band_gap_eV": 0.0, "states_at_fermi_level_per_eV_per_atom": 0.43, "unenhanced_sommerfeld_coefficient_mJ_per_K2_per_mol_of_atoms": 1.0, "density_g_per_cm3": 4.56, "volume_Å3_per_atom": 17.16, "magnetic_order": "none", "dimensions_of_bonding": 3, "is_polar": false, "nearest_neighbours_Å": {"Cu–Al": 2.54, "Al–Ge": 2.62, "Sc–Cu": 2.71}, "neighbours": {"Sc": "1 Cu at 2.71 Å, 4 Ge at 2.84 Å, 6 Al (4 at 3.08 and 2 at 3.12 Å) and 4 Sc at 3.54 Å", "Cu": "6 Al at 2.54 Å and 3 Sc at 2.71 Å", "Al": "2 Cu at 2.54 Å, 2 Ge at 2.62 Å, 2 Al at 2.75 Å and 6 Sc (4 at 3.08 and 2 at 3.12 Å)", "Ge": "3 Al at 2.62 Å and 6 Sc at 2.84 Å"}, "shortest_distances_of_other_pairs_Å": {"Ge–Ge": 3.88, "Cu–Cu": 3.95}, "lowest_mixture_of_other_formulas": [{"formula": "ScGe", "space_group": "Cmcm", "share_of_atoms": 0.318, "formation_energy_eV_per_atom": -0.895, "structure_is_from": "the Materials Project"}, {"formula": "ScAl3", "space_group": "Pm-3m", "share_of_atoms": 0.275, "formation_energy_eV_per_atom": -0.481, "structure_is_from": "the Materials Project"}, {"formula": "ScCu6Al6", "space_group": "Immm", "share_of_atoms": 0.241, "formation_energy_eV_per_atom": -0.371, "structure_is_by_analogy": true}, {"formula": "Sc11Al2Ge8", "space_group": "I4/mmm", "share_of_atoms": 0.167, "formation_energy_eV_per_atom": -0.882, "structure_is_from": "the Materials Project"}], "energy_above_that_mixture_meV_per_atom": -32}, "structure": {"cell": {"a": 6.717, "c": 3.954}, "sites": [["Sc", "3f", 0.4039, 0, 0], ["Cu", "1a", 0, 0, 0], ["Al", "3g", 0.7633, 0, 0.5], ["Ge", "2d", "1/3", "2/3", 0.5]], "relaxed_in": "r²SCAN", "before_relaxation": {"source": "a calculated one from the Alexandria database", "space_group": "P-62m", "cell": {"a": 6.768, "c": 3.962}, "sites": [["Sc", "3f", 0.4043, 0, 0], ["Cu", "1a", 0, 0, 0], ["Al", "3g", 0.7627, 0, 0.5], ["Ge", "2d", "1/3", "2/3", 0.5]]}}, "notes_on_the_results": {"notes": ["The formation energy is relative to hcp Sc (ferromagnetic in r²SCAN, unlike the real metal; the moments lower it by about 40 meV per atom), fcc Cu, fcc Al and diamond Ge.", "The relaxed crystal is itself among the listed phases, one from Alexandria.", "No lower state came from starting with parallel or opposed spins."]}, "run_times": {"relaxation_and_ground_state": ["The learned potential PET-MAD, first guess at the structure, which DFT may not use (9 atoms): 9 s on 4 vCPUs (Intel Xeon).", "r²SCAN single point, 11 runs: from 11 s (9 atoms, 270 k-points, light settings) to 37 s (18 atoms, 135 k-points, spin-polarised, light settings) on 4 vCPUs (AMD EPYC), summing to 3.5 min.", "r²SCAN single point, 3 runs (18 atoms, spin-polarised, light settings): from 23 s (162 k-points) to 27 s (180 k-points) on 16 vCPUs (AMD EPYC), summing to 73 s.", "r²SCAN relaxation (9 atoms, 360 k-points, 5 steps): 26 s on 4 vCPUs (AMD EPYC).", "r²SCAN single point with band energies (9 atoms, 360 k-points, bands at 144 k-points): 11 s on 16 vCPUs (AMD EPYC).", "Together these used 39 vCPU-minutes."]}}